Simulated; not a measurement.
{"material": "amorphous Sc₀.₉Hf₀.₁O₁.₅₅ on GaN", "family": "amorphous insulators on GaN and silicon carbide", "design": {"channel": "GaN", "host": "Sc", "guest": "Hf", "share": 0.1, "nitrogen": 0}, "what": "band alignment of amorphous Sc₀.₉Hf₀.₁O₁.₅₅ on GaN(0001)", "method": "The line-up is the mean of 10 stacks in r²SCAN, and the insulator's edges are the median of 6 vibrating cells in dielectric-dependent PBE0. All were quenched with the learned potential PET-MAD. The channel's edges are HSE06's, with spin–orbit coupling. The code is our DFT code, but for the channel's lattice and spin–orbit shift and the permittivity, which are VASP's. The interfaces are abrupt, with no interlayer. A stack has a gap if r²SCAN gives it over 0.3 eV at its one k-point. The others are averaged in, and the barriers are unsound if they are the majority. VASP is version 6.6.1, in our patched build r9 for the channel, and our patched build r10 for the permittivity. Stacks and cells of the glass are tested by their structures, with limits of our own, and those that fail are left out of the means. A stack fails if no chain of bonds leads through its insulator, if it holds a molecule of N₂, or if it partly crystallised. A cell of the glass fails for either of the last two reasons, and also counts as partly crystallised if neighbouring cations' bond-order vectors q₆ overlap by over 0.5 on average. One with a bond between two anions is also run in r²SCAN on 2×2×2 k-points, and fails unless it has a gap of at least 0.5 eV there. Any that fail several tests are counted under only one. The method's own check against measurements was made without these tests. PET-MAD gives forces in two ways, as the gradient of its energy and by a quicker direct prediction, which needn't agree with it. The glass alone was quenched with the gradient. The stacks, and the glasses in the method's own check against measurements, were quenched with the direct forces. On average, the middles of the stacks' films are 94% as dense as the glass. The optical permittivity is from r²SCAN in VASP.", "check_against_measurements": {"summary": "Barriers for holes were compared with 18 photoemission values from three groups, mostly of simple oxides on GaN. A change of insulator within one group's values was 0.63 eV off, against 1.03 eV for predicting no change, but among the metal oxides alone it was hardly better than predicting no change. Barriers for electrons failed the same check (1.6 eV off, no better than no change), and oxynitrides, the interface's own dipole and the other properties are unchecked.", "properties": {"barrier for holes": {"bar": "missed, with an error in a change of 0.63 eV, where 0.5 was allowed and predicting no change gives 1.03", "least_change_taken_as_resolved": "0.65 eV"}}, "failed": {"barrier for electrons": "an error in a change of 1.63 eV, against a bar of 0.50 and 1.60 for predicting no change"}}, "known_limit": "Against 12 measured cases on GaN and SiC, ten of this method's conduction edges were within about 0.8 eV, as often high as low. MgO's was about 3 eV too low, and that of an oxide of Al and Ti 1.5 eV too high. So a change in the barrier for electrons between insulators was no better than predicting none.", "caveats": ["By our own rule, a cell is partly crystallised if its cations' strongest Bragg peak is over half a perfect crystal's. Glassy ones have 0.15 to 0.4 of it, and some lie between.", "The hybrid's gaps of these glasses can miss those of real films by about 2 eV either way. Silica's is 9.9 eV against a measured 8.9 (Afanas'ev and Stesmans, 2000), and MgO's barriers on GaN are 2.3 eV for holes and 0.1 for electrons, against a measured 1.2 and 2.8 (Supardan and colleagues, 2019)."], "percent_of_stacks_with_a_gap": null, "channel_gap_ev": 3.154, "values": {"electron_barrier_ev": null, "hole_barrier_ev": null, "insulator_gap_ev": 5.861, "density_g_cm3": 4.372, "optical_permittivity": 4.214}, "standard_errors_of_sampling": {"electron_barrier_ev": null, "hole_barrier_ev": null, "insulator_gap_ev": 0.117, "density_g_cm3": 0.038, "optical_permittivity": 0.033}, "tests_of_the_structures": {"stacks": {"calculated": 10, "passed": 10}, "cells_of_the_glass": {"calculated": 6, "passed": 6}}, "definitions": "The barrier for holes is the channel's valence edge less the insulator's, and that for electrons is the insulator's conduction edge less the channel's. By our own rule, the glass's valence edge passes over one filled level for every 20 anions, which in oxides usually puts it 0.2 to 0.7 eV under the highest, and with nitrogen can put it further. Its conduction edge passes over up to as many empty levels that are spread over fewer than ten atoms.", "notes_on_the_results": {"why_null": "Values of percent_of_stacks_with_a_gap, electron_barrier_ev and hole_barrier_ev that aren't known to be sound are left out."}, "run_times": ["r²SCAN and HSE06 on the channel's crystal in our DFT code (4 atoms): 11 s on 16 vCPUs (Intel Xeon).", "melt and quench of the insulator on the channel with PET-MAD, 10 runs (284 atoms): 845 to 1,725 s each on 16 vCPUs (AMD EPYC, Intel Xeon).", "r²SCAN relaxation of the stack in our DFT code, 10 runs (374 atoms): 488 to 938 s each on 16 vCPUs (Intel Xeon).", "melt, quench and vibrations of the glass with PET-MAD, on its energy's gradient, 6 runs (102 atoms): 3,216 to 3,422 s each on 4 vCPUs (AMD EPYC).", "r²SCAN relaxation of the glass in our DFT code, 6 runs (102 atoms): 99 to 364 s each on 16 vCPUs (AMD EPYC, Intel Xeon).", "levels of the glass in our DFT code, once with HSE06 and twice with dielectric-dependent PBE0, 6 runs (102 atoms): 212 to 529 s each on 16 vCPUs (AMD EPYC, Intel Xeon)."]}